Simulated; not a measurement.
{"formula": "CaAgCl4", "space_group": "I4_1md", "property": "Bader charges", "method": {"name": "r²SCAN+rVV10, with Bader's analysis of the density", "program": "our DFT code", "known_error": "In our tests on over 100 crystals, our DFT code's and VASP's mean charges of an element differed by 0.01 e in the median, and by about 0.3 e at most, in perchlorates, where our DFT code's match a calculation with all the electrons."}, "notes": ["Sites are numbered by element in the order of the structure's list, and are given only where an element's atoms differ by 0.05 e or more.", "A Bader charge is not an oxidation state: in a salt it's usually smaller, and in an alloy it also counts how the atoms share the space.", "Our own script averages the atoms' charges, and gives any maximum of the density on a bond between two like atoms of a non-metal or metalloid to those atoms.", "The remaining notes are on the crystal's structure and ground state.", "Without a U, the gap in r²SCAN+rVV10 of a compound with moments on an open d shell can be several times too narrow.", "r²SCAN+rVV10 can choose the wrong magnetic order, or give one to a crystal that really has none."], "structure": {"cell": {"a": 8.996, "c": 7.779}, "sites": [["Ag", "4a", 0, 0, 0], ["Ca", "4a", 0, 0, 0.4982], ["Cl", "8b", 0, 0.3039, 0.4847], ["Cl", "8b", 0, 0.3112, 0.0211]], "relaxed_in": "r²SCAN+rVV10", "starting_structure": "a calculated one from the Alexandria database"}, "values": {"mean_charges_e": {"Ag": 0.87, "Ca": 1.61, "Cl": -0.62}, "charges_of_unlike_sites_e": {"Cl1": -0.67, "Cl2": -0.57}, "mean_basin_volumes_Å3": {"Ag": 16.6, "Ca": 13.2, "Cl": 31.9}}, "ground_state": {"method": "r²SCAN+rVV10", "program": "our DFT code", "energy_above_hull_meV_per_atom": 43, "magnetic_order": "ferromagnetic"}, "run_times": {"this_property": ["Our DFT code, r²SCAN+rVV10 single point with Bader charges (12 atoms, 6×6×6 k-mesh, spin-polarised): 31 s on 16 vCPUs (Intel Xeon)."]}}